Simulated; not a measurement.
{"formula": "Zr5Mn4Zn", "space_group": "P4/mmm", "property": "orbital make-up of the electronic states", "method": {"name": "r²SCAN, with Löwdin's projections of the states", "program": "our DFT code", "known_error": "In our tests on 61 crystals, our DFT code and VASP agreed within 0.05 eV on a centre and 1 point on a share nine times in ten, but another choice of orbitals often changes a share by 10 to 60% of itself, and typically moves a centre by 0.1 eV, or by 0.3 for an early metal's d and 0.7 for a metal's p."}, "notes": ["Our DFT code projects the states on free atoms' orbitals, made orthogonal by Löwdin's method, and our own script averages over energy, so counts and shares are approximate.", "A shell's centre is the mean energy of the middle 80% of its filled states, over all its element's atoms, and its marks are the means around their 10% and 90% points. Its count includes its share of the bonds, so a formally empty shell has one too.", "In our tests against measurement (in arXiv:1505.05245 and arXiv:2007.11150), r²SCAN put the d states of Zn and Cd 1.6 to 3.2 eV too high.", "Energies are from the Fermi level, and states are counted down to −12 eV, or −17 for Zr 4d and Zn 3d. A shell may have gaps between its marks, so its centre is a mean and needn't be a level. Weight in a distant band can pull a mark far out, and the centre too.", "Densities of states are of both spins, and are converged to about 5%, except beside narrow peaks and in dips. Those at the Fermi level are averaged over about 0.1 eV, so beside a steep edge they take in its tail.", "The rest of the states lies in shells that aren't named, such as most elements' outer s, or in no orbital, as between the atoms. Most metals' empty p shells aren't projected on, so their neighbours' counts and shares take in part of that weight.", "The remaining notes are on the crystal's structure and ground state.", "r²SCAN can give a metal moments that are too large, or that the real one lacks, and can choose the wrong order.", "r²SCAN's large moments on Mn made several metals' volumes over 5% too large in our tests."], "caution": "The crystal's structure or ground state is in some doubt; see the notes after the results.", "values": {"filled_shells": {"Zr 4d": {"electrons_per_atom": 3.4, "centre_eV": -1.64, "lower_mark_eV": -3.7, "upper_mark_eV": -0.3}, "Mn 3d": {"electrons_per_atom": 5.6, "centre_eV": -2.62, "lower_mark_eV": -3.6, "upper_mark_eV": -0.9}, "Zn 3d": {"electrons_per_atom": 9.9, "centre_eV": -7.14, "lower_mark_eV": -7.3, "upper_mark_eV": -7.0}}, "states_at_the_fermi_level_per_eV_per_atom": 0.63, "mean_states_per_eV_per_atom_in_ranges_from_the_fermi_level": {"−1.5 to 0 eV": 1.04, "−0.3 to 0 eV": 0.87, "0 to 0.3 eV": 0.84, "0 to 1.5 eV": 0.93}, "shares_at_the_fermi_level_percent": {"Zr 4d": 58, "Mn 3d": 23, "the rest": 19}, "states_at_the_fermi_level_per_eV_per_atom_of_its_element": {"Zr 4d": 0.73, "Mn 3d": 0.37, "Zn 3d": 0.014}}, "structure": {"cell": {"a": 3.092, "c": 19.729}, "sites": [["Zr", "1a", 0, 0, 0], ["Zr", "2g", 0, 0, 0.1992], ["Zr", "2g", 0, 0, 0.4008], ["Mn", "2h", 0.5, 0.5, 0.1013], ["Mn", "2h", 0.5, 0.5, 0.3008], ["Zn", "1d", 0.5, 0.5, 0.5]], "relaxed_in": "r²SCAN", "starting_structure": "a guess, made by putting other elements into a known structure and scaling its cell"}, "ground_state": {"method": "r²SCAN", "program": "our DFT code", "energy_above_hull_meV_per_atom": 105, "magnetic_order": "antiferromagnetic", "kind_of_order_is_decided_in_this_method": false}, "notes_on_the_results": {"notes": ["Within 1.5 eV of the Fermi level the density of states, per eV and atom and averaged over about 0.1 eV, is highest (1.73) at +1.45 eV. Within 1.5 eV of the Fermi level it is lowest (0.62) at +0.55 eV.", "The remaining notes are on the crystal's structure and ground state.", "The crystal's relaxation moved far from the starting structure.", "The magnetic order is undecided, since the lowest states are too close to rank with confidence."]}, "run_times": {"this_property": ["Our DFT code, r²SCAN single point with density of states (20 atoms, 363 k-points, 1,323-point k-mesh for the density of states, spin-polarised): 80 s on 16 vCPUs (AMD EPYC)."]}}